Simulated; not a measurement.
{"formula": "V1.5Mn0.5O5", "space_group": "Pmmn", "property": "random alloy", "of": {"alloy": "(V1-xMnx)2O5", "x": 0.25}, "method": {"name": "r²SCAN+rVV10 on a special quasirandom cell of 56 atoms, at 0 K and without the entropy of mixing; the gap is HSE06's without spin–orbit coupling, from that cell's highest filled level to its lowest empty one", "program": "The DFT code, and icet 4.0 for the arrangement", "known_error": "In our tests on 44 magnetic insulators of 3d metals, HSE06 missed the measured gap, mostly an edge of absorption, by 0.7 eV on average, and was usually too wide."}, "notes": ["The gap is that of one small arrangement, whose outermost levels may lie on a few atoms, so it can differ in a larger cell.", "Without a U, r²SCAN's gap in a compound with moments on an open d shell can be several times too narrow, or missing.", "HSE06 can hold up the moments of an open d shell, and open a false gap in a compound that is really a metal, or make a real gap far too wide.", "r²SCAN+rVV10 can choose the wrong magnetic order for an end member, or give one to a crystal that really has none.", "The cell holds only 4 Mn atoms, so it is a rough stand-in for a random alloy.", "The V₂O₅ on the hull lies 13 meV per atom below a measured form, which is in space group Pmmn (COD 2020756)."], "structure": {"origin_choice": 2, "cell": {"a": 3.585, "b": 11.261, "c": 4.263}, "sites": [[{"V": 0.75, "Mn": 0.25}, "4e", 0.25, 0.0998, 0.1116], ["O", "2a", 0.25, 0.25, 0.9984], ["O", "4e", 0.25, 0.1026, 0.4814], ["O", "4e", 0.25, 0.5687, 0.9887]], "relaxed_in": "r²SCAN+rVV10", "starting_structure": "one between the relaxed V2O5 and Mn2O5, both begun in the structure of V2O5, which is a measured one from the Crystallography Open Database"}, "values": {"band_gap_eV": 2.34, "mixing_energy_meV_per_atom": 8.3, "interaction_parameter_eV_per_shared_site": 0.154, "formation_energy_eV_per_atom": -2.213, "net_spin_moment_μB_per_atom": 0.0, "mean_sizes_of_spin_moments_in_atomic_spheres_μB": {"Mn": 1.48}, "density_g_per_cm3": 3.55, "volume_Å3_per_atom": 12.29, "volume_above_vegards_law_percent": -0.2}, "ground_state": {"method": "r²SCAN+rVV10", "program": "dft", "energy_above_hull_meV_per_atom": 115}, "notes_on_the_results": {"notes": ["By a learned potential, Mn2O5 would distort in this structure and gain 15 meV per atom. Its energy and volume leave that out, while the alloy's cell was free to distort, so the mixing energy may be too low, and the departure from Vegard's law may be the distortion's.", "Among measured and predicted phases the hull is of V2O5 (P4/n), MnO2 (P4_2/mnm) and solid O2 (C2/m), and lies 107 meV per atom below the end members in this structure, from which the mixing energy is taken.", "The cell's spins were started in the antiferromagnetic order that was found for Mn2O5. No other start was tried, so a lower state may exist, and a real alloy's spins may be disordered. The mixing energy is taken from each end member's own lowest state, which for V2O5 has no moments.", "The search for the arrangement kept half of the Mn atoms on the sites of each direction of spin, as a random alloy has them on average. The cell is partly ordered, since its pairs' correlations miss a random alloy's by up to 0.75, so its mixing energy may differ from a random alloy's.", "The structure is the supercell's average, in V2O5's symmetry, and the atoms lie up to 0.13 Å from its sites. A learned potential took the relaxation's first steps, and DFT finished it.", "The formation energy is relative to antiferromagnetic δ-Mn (lower in r²SCAN+rVV10 than its usual form), bcc V and O₂ molecules."]}, "run_times": {"this_property": ["r²SCAN+rVV10 single point (14 atoms, 60 k-points, spin-polarised): 15 s on 4 vCPUs (Intel Xeon).", "r²SCAN+rVV10 single point (56 atoms, 75 k-points, spin-polarised): 6.8 min on 16 vCPUs (Intel Xeon).", "r²SCAN+rVV10 relaxation, 3 runs: from 7 s (14 atoms, 224 k-points, 2 steps) to 6.9 min (56 atoms, 32 k-points, spin-polarised, 6 steps) on 16 vCPUs, summing to 7.2 min.", "r²SCAN+rVV10 relaxation (14 atoms, 48 k-points, 2 steps): 8 s on 4 vCPUs (Intel Xeon).", "r²SCAN+rVV10 single point with band energies, 3 runs: from 4 s (14 atoms, 48 k-points, bands at 97 k-points) to 7.0 min (56 atoms, 75 k-points, bands at 23 k-points, spin-polarised) on 16 vCPUs, summing to 13 min.", "r²SCAN+rVV10 single point with band energies, 2 runs (14 atoms, 48 k-points): 9 s (bands at 8 k-points) and 10 s (bands at 31 k-points) on 4 vCPUs.", "The learned potential PET-OMat, first guess at the structure, which DFT may not use (14 atoms): 13 s on 4 vCPUs (AMD EPYC).", "r²SCAN+rVV10 single point, 16 runs (14 atoms): from 8 s (100 k-points, light settings) to 25 s (120 k-points, spin-polarised, light settings) on 4 vCPUs (AMD EPYC), summing to 4.2 min.", "r²SCAN+rVV10 single point, 22 runs (spin-polarised, light settings): from 4 s (14 atoms, 150 k-points) to 14 s (28 atoms, 60 k-points) on 16 vCPUs (AMD EPYC), summing to 3.3 min.", "r²SCAN+rVV10 relaxation, 16 runs: from 8 s (14 atoms, 100 k-points, spin-polarised, 2 steps) to 37 s (14 atoms, 270 k-points, spin-polarised, 13 steps) on 16 vCPUs (AMD EPYC), summing to 5.4 min.", "r²SCAN+rVV10 single point with band energies, 3 runs (14 atoms, 240 k-points, spin-polarised): from 12 s (bands at 36 k-points) to 19 s (bands at 213 k-points) on 16 vCPUs (AMD EPYC), summing to 43 s.", "The learned potential PET-OMat, relaxations of the shaken end members, with the choice of their supercell (56 atoms): 4.3 min on 4 vCPUs (AMD EPYC).", "icet and the learned potential PET-OMat, search for a special quasirandom structure, and its relaxation to start DFT from, 2 runs (56 atoms): 2.1 to 2.9 min each on 4 vCPUs (AMD EPYC).", "r²SCAN+rVV10 relaxation, unconverged (56 atoms, 32 k-points, spin-polarised, 6 steps): 5.0 min on 16 vCPUs (Intel Xeon).", "HSE06 single point with band energies (56 atoms, 12 k-points, bands at 3 k-points, spin-polarised): 2.9 min on 32 vCPUs (Intel Xeon).", "Together these used 14 vCPU-hours.", "Its runs, timed or not, include those on its pure end members."]}}